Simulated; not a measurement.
{"formula": "Pd21Sn2P6", "space_group": "Fm-3m", "property": "optical response and colour of a metal", "method": {"name": "r²SCAN", "program": "dft", "known_error": "In our tests on 21 metals, its reflectance near 633 nm missed the measured one by 4 percentage points in the median, but by 19 to 28 in copper, TiN and AuAl₂, and in an earlier test by 38 in VN."}, "notes": ["The spectrum is that of independent particles, without local fields or spin–orbit coupling. The free electrons' damping isn't calculated, but taken as 0.1 eV. The transitions between bands are smeared by 0.1 eV, and their lifetimes, which would smooth peaks and dips, are left out.", "A reflectance is a flat surface's at normal incidence, and the colour is that of its mirror reflection in daylight. They and ε are means over polarisations. The film is free-standing and has that mean ε, and the sunlight is AM1.5G. The sphere is far smaller than the wavelength, and a value for a range is a mean over photon energy.", "The lowest plasmon is taken as the first energy at which ε₁ rises through zero with an ε₂ under 2, or under 5 if that zero is sharp. The strongest peak of energy loss can lie far higher. Over 8 eV ε₁ often grazes zero, so the plasmon can be many eV wide, and another zero could have counted. Its energy hasn't been tested against measurement."], "structure": {"cell": {"a": 12.057}, "sites": [["Pd", "4a", 0, 0, 0], ["Pd", "32f", 0.3823, 0.3823, 0.3823], ["Pd", "48h", 0, 0.1722, 0.1722], ["Sn", "8c", 0.25, 0.25, 0.25], ["P", "24e", 0.2613, 0, 0]], "relaxed_in": "r²SCAN", "starting_structure": "a calculated one from the Alexandria database"}, "values": {"unscreened_plasma_energy_of_free_electrons_eV": 1.62, "lowest_plasmon_eV": 16.61, "interband_onset_eV": null, "reflectance_percent": {"450 nm": 43, "550 nm": 53, "633 nm": 59, "650 nm": 58}, "permittivity_at_633_nm": {"ε1": -4.8, "ε2": 20}, "interband_ε2": {"0.5 eV": 106, "0.75 eV": 79, "1 eV": 53, "1.25 eV": 39, "1.5 eV": 25, "2 eV": 19, "3 eV": 11, "5 eV": 7.8}, "plasmonic_quality_−ε1/ε2_at_633_nm": 0.24, "colour_CIELAB": {"L*": 79, "a*": -1, "b*": 11, "C*": 11}, "sunlight_absorbed_by_an_opaque_piece_percent": 40, "daylight_through_a_10_nm_film_percent": 28, "absorption_of_a_small_sphere_in_water_um2_per_um3": {"400 to 700 nm": 19, "700 to 1350 nm": 4.8}, "mean_interband_ε2_from_800_to_2500_nm": 57}, "ground_state": {"method": "r²SCAN", "program": "dft", "energy_above_hull_meV_per_atom": 18, "magnetic_order": "none"}, "notes_on_the_results": {"notes": ["The mean ε₁ first rises through zero at 2.79 eV, but with an ε₂ of 10 that is too damped to count as a plasmon. The lowest zero that is sharp, or has little loss, is the plasmon at 16.61 eV.", "Up to 8 eV, the mean ε₂ of the transitions between bands has a local peak of 105 at 0.5 eV. It is already over 1 at 0.3 eV, the lowest energy that is looked at, so no onset is given. A clear window, in which it stays under 1 just above the plasmon, is looked for only where the plasmon lies under 5 eV.", "The absorption of a small sphere of it in water has no strong, clear peak between 0.5 and 5 eV, but rises to 59 μm² per μm³ by 5 eV. The sphere's plasmon needs ε₁ near −3.5 and a small ε₂."]}, "run_times": {"this_property": ["r²SCAN single point with independent-particle optics (29 atoms, 5×5×5 k-mesh, 456 bands, k·p interpolation between the k-points): 2.0 min on 4 vCPUs (AMD EPYC)."]}}